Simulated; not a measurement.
{"formula": "KAg2InCl6", "space_group": "R3", "property": "spin–orbit splittings at the band edges", "method": {"name": "r²SCAN with spin–orbit coupling", "program": "dft", "known_error": "In our tests on 11 semiconductors with no atom heavier than tellurium, r²SCAN's split-off energies were typically 5% under the measured ones (in Carrier and Wei, arXiv:cond-mat/0403409), while its gaps are usually too narrow, and its spin splittings have had only one test against measurement (Sakano et al., arXiv:1205.3005)."}, "notes": ["The bands, and so the gap, were made self-consistent with spin–orbit coupling, with no atom moved.", "Coordinates of k are in the reciprocal axes of the conventional cell.", "The remaining notes are on the crystal's structure and ground state.", "r²SCAN+rVV10 puts Cu's and Ag's filled d levels too high, so such a compound's gap is typically 1 to 2 eV too narrow, and can close."], "values": {"r²SCAN_gap_without_the_coupling_eV": 2.27, "r²SCAN_gap_with_the_coupling_eV": 2.25, "valence_top_at": "near k = (0, 0, 0.13)", "conduction_bottom_at": "Γ", "valence_spin_splitting_meV": 12, "valence_spin_splitting_coefficient_α_eV_Å": 0.15, "conduction_spin_splitting_meV": 0, "conduction_spin_splitting_coefficient_α_eV_Å": "under 0.05"}, "structure": {"cell": {"a": 6.871, "c": 18.81}, "sites": [["K", "3a", 0, 0, 0], ["Ag", "3a", 0, 0, 0.189], ["Ag", "3a", 0, 0, 0.7111], ["In", "3a", 0, 0, 0.5173], ["Cl", "9b", 0.0236, 0.3569, 0.1103], ["Cl", "9b", 0.0725, 0.7163, 0.2677]], "relaxed_in": "r²SCAN+rVV10", "starting_structure": "a calculated one from the Alexandria database"}, "ground_state": {"method": "r²SCAN+rVV10", "program": "dft", "energy_above_hull_meV_per_atom": 35, "magnetic_order": "none"}, "notes_on_the_results": {"notes": ["Without the coupling, neither edge is a threefold level that lies clear of the other bands, so no split-off energy is given.", "Spins at the valence edge: the band's two branches lie 12 meV apart. The edge lies 0.042 Å⁻¹ from Γ, where time reversal makes them meet, and 3.1 meV higher than the band there. Near Γ they part by 2αk, with a linear coefficient α of 0.15 eV Å along [0 0 1] and 0.06 across it. The spins keep mostly to one axis, along [0 0 1]. Their component along it makes up 100% of their squared length, with each direction of k weighted by its splitting squared. But the spin–orbit field that splits the branches keeps less to one axis than the spins do, since they follow it more fully along some axes than along others. The field's share, which is the largest α² over the sum of α² along α's three principal axes, is 78%, and counts as the overall share. Rashba's pattern makes up 0% of the spins' squared length, with the same weights.", "Spins at the conduction edge: the band's two branches lie within 1 meV of each other. Near Γ they have no splitting that is linear in k, or one with a coefficient under 0.05 eV Å. The fit gives about 0.007, which is too small to be resolved here."]}, "run_times": {"this_property": ["r²SCAN single point, 2 runs (10 atoms): 10 s (50 k-points) and 31 s (196 k-points) on 4 vCPUs (Intel Xeon).", "r²SCAN single point with band energies, 2 runs (10 atoms, 50 k-points): 14 s (bands at 10 k-points) and 19 s (bands at 41 k-points) on 4 vCPUs (Intel Xeon).", "r²SCAN+SOC single point with band energies (10 atoms, 50 k-points, with a search for the band edges over many further k-points): 35 s on 16 vCPUs (Intel Xeon).", "Together these used 14 vCPU-minutes."]}}